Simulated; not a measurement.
{"formula": "Nd2CuO4", "space_group": "Cmce", "property": "band gap and magnetic moments under pressure", "method": {"name": "r²SCAN, from cells of slightly less and more volume with the shape and atoms relaxed, at 0 K", "program": "our DFT code", "known_error": "In our tests of r²SCAN on nine mostly stiff crystals without moments, the gap's dE/d ln V was on average 1.0 eV from the measured one and its dE/dP 7 meV per GPa, though a soft crystal's error per GPa can be many times that, and those tests say nothing of a magnet's slopes; none of those tests used our PAW files with 4f in the core."}, "notes": ["With 4f held in the core, the band edges are those of the other electrons, and the real crystal may have a 4f level between them.", "The remaining notes are on the crystal's structure and ground state.", "A real form can lie above another if it is made at high pressure or temperature. DFT can also misrank two forms, as r²SCAN puts rutile above anatase, and hcp Co above bcc.", "Nd is calculated as trivalent, with its 4f electrons held in the core, so their moment and levels are left out. Its PAW file is pslibrary's, regenerated with an added f projector that was set by agreement with VASP.", "r²SCAN can choose the wrong magnetic order, or give one to a crystal that really has none."], "caution": "Some of these results are doubtful; see the notes after them.", "structure": {"cell": {"a": 5.225, "b": 12.812, "c": 5.473}, "sites": [["Nd", "8f", 0, 0.1385, 0.4849], ["Cu", "4a", 0, 0, 0], ["O", "8e", 0.25, 0.4856, 0.25], ["O", "8f", 0, 0.1854, 0.0636]], "relaxed_in": "r²SCAN", "starting_structure": "a calculated one from the Materials Project"}, "values": {"gap_slope_with_pressure_meV_per_GPa": 5.6, "gap_slope_with_log_volume_eV": -0.8, "least_direct_gap_slope_with_log_volume_eV": -0.6, "log_moment_slope_with_log_volume": 0.39, "hydrostatic_bulk_modulus_GPa": 144}, "ground_state": {"method": "r²SCAN", "program": "our DFT code", "energy_above_hull_meV_per_atom": 48, "band_gap_eV": 0.92, "magnetic_order_without_4f_moments": "antiferromagnetic"}, "notes_on_the_results": {"notes": ["With 2% less and more volume (steps of 0.02 in ln V), and the shape and atoms relaxed, in the same magnetic order, the pressure changes by +3.00 and −2.76 GPa, which is a bulk modulus of 144 GPa. Each 1% of volume changes a by 0.27%, b by 0.21% and c by 0.51%.", "The r²SCAN gap changes by +14 meV when squeezed and by −19 meV when stretched, so dE/d ln V is −0.80 eV and dE/dP is 5.6 meV per GPa.", "The least direct gap changes by +11 meV when squeezed and by −13 meV when stretched, so its dE/d ln V is −0.60 eV and its dE/dP is 4.2 meV per GPa.", "The integral of the spin density's size, which is 0.10 μB per atom, changes by −0.85% when squeezed and by +0.73% when stretched, so d ln m/d ln V is 0.39.", "A slope of under 1 eV in the volume is within the method's error, so even its sign is unsure.", "The remaining notes are on the crystal's structure and ground state.", "The crystal lies 48 meV per atom above another structure of this formula, a measured one (COD 2101454) in space group I4/mmm.", "Without a U, the gap in r²SCAN of a compound with moments on an open d shell can be several times too narrow."]}, "run_times": {"this_property": ["Our DFT code, r²SCAN relaxation in a fixed cell, 8 runs (14 atoms, 200 k-points, spin-polarised): from 22 s (2 steps) to 63 s (4 steps) on 16 vCPUs, summing to 4.5 min.", "Our DFT code, r²SCAN single point with band energies, 3 runs (14 atoms, 200 k-points, bands at 65 k-points, spin-polarised): 10 to 26 s each on 16 vCPUs, summing to 56 s.", "Together these used 87 vCPU-minutes."]}}